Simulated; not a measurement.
{"formula": "FeSCl7", "space_group": "P2_1/c", "property": "electric field gradients and quadrupole couplings", "method": {"name": "r²SCAN+U+rVV10 (U = 2.5 eV on Fe)", "program": "dft", "known_error": "In our tests on 74 crystals, none a known magnet or with a U, 83 quadrupole couplings lay typically 10% from the measured ones, but small ones can be far off, and in four salts with nearly degenerate d orbitals Fe's Mössbauer splittings were mostly 1.6 to 3 times too large."}, "notes": ["The gradients are for atoms at rest. Vzz is the tensor's principal value of largest size. A coupling is the size of eQVzz/h, for the isotope's tabulated quadrupole moment Q (Stone, IAEA, INDC(NDS)-0833, 2021). A site's number counts its element's sites in the structure's order.", "The gradients are those of the magnetic state, whose order, uneven filling of the orbitals or slight distortion can give a site a gradient or an asymmetry that the structure's symmetry forbids. Where it makes a site's atoms differ, the largest is given. An NQR line leaves out the hyperfine field of that order, which would split it.", "The remaining notes are on the crystal's structure and ground state.", "In our tests on five chlorides and bromides, the gap in r²SCAN with a U was up to 1.5 eV too narrow.", "r²SCAN+U+rVV10 can choose the wrong magnetic order, or give one to a crystal that really has none."], "structure": {"cell": {"a": 6.33, "b": 11.972, "c": 13.526, "beta": 101.49}, "sites": [["Fe", "4e", 0.115, 0.0174, 0.2355], ["S", "4e", 0.4704, 0.7461, 0.414], ["Cl", "4e", 0.006, 0.5539, 0.1261], ["Cl", "4e", 0.1085, 0.5753, 0.4021], ["Cl", "4e", 0.1546, 0.6652, 0.7253], ["Cl", "4e", 0.3096, 0.1415, 0.6115], ["Cl", "4e", 0.3121, 0.666, 0.003], ["Cl", "4e", 0.3501, 0.1428, 0.9857], ["Cl", "4e", 0.4303, 0.1004, 0.2486]], "relaxed_in": "r²SCAN+U+rVV10 (U = 2.5 eV on Fe)", "starting_structure": "a measured one from the Crystallography Open Database"}, "values": {"sites": {"Fe": {"Vzz_1e21_V_per_m2": 0.44, "asymmetry": 0.78}, "S": {"Vzz_1e21_V_per_m2": -15.4, "asymmetry": 0.05, "isotope": "33S", "quadrupole_coupling_size_MHz": 25.9, "highest_NQR_line_MHz": 13.0}, "Cl1": {"Vzz_1e21_V_per_m2": 9.91, "asymmetry": 0.27, "Vzz_axis": "towards a neighbouring Fe", "isotope": "35Cl", "quadrupole_coupling_size_MHz": 19.6, "highest_NQR_line_MHz": 9.91}, "Cl2": {"Vzz_1e21_V_per_m2": 9.37, "asymmetry": 0.2, "Vzz_axis": "towards a neighbouring Fe", "isotope": "35Cl", "quadrupole_coupling_size_MHz": 18.5, "highest_NQR_line_MHz": 9.31}, "Cl3": {"Vzz_1e21_V_per_m2": 9.06, "asymmetry": 0.42, "Vzz_axis": "towards a neighbouring Fe", "isotope": "35Cl", "quadrupole_coupling_size_MHz": 17.9, "highest_NQR_line_MHz": 9.2}, "Cl4": {"Vzz_1e21_V_per_m2": 41.2, "asymmetry": 0.05, "Vzz_axis": "towards a neighbouring S", "isotope": "35Cl", "quadrupole_coupling_size_MHz": 81.3, "highest_NQR_line_MHz": 40.7}, "Cl5": {"Vzz_1e21_V_per_m2": 40.4, "asymmetry": 0.04, "Vzz_axis": "towards a neighbouring S", "isotope": "35Cl", "quadrupole_coupling_size_MHz": 79.8, "highest_NQR_line_MHz": 39.9}, "Cl6": {"Vzz_1e21_V_per_m2": 40.9, "asymmetry": 0.04, "Vzz_axis": "towards a neighbouring S", "isotope": "35Cl", "quadrupole_coupling_size_MHz": 80.7, "highest_NQR_line_MHz": 40.4}, "Cl7": {"Vzz_1e21_V_per_m2": 9.57, "asymmetry": 0.41, "Vzz_axis": "towards a neighbouring Fe", "isotope": "35Cl", "quadrupole_coupling_size_MHz": 18.9, "highest_NQR_line_MHz": 9.72}}}, "ground_state": {"method": "r²SCAN+U+rVV10", "program": "dft", "energy_above_hull_meV_per_atom": 0, "magnetic_order": "antiferromagnetic"}, "notes_on_the_results": {"notes": ["By Löwdin's projections, Cl4's p orbital along the axis of Vzz holds 1.21 electrons, and the two across it 1.92 each on average; Cl5's p orbital along the axis of Vzz holds 1.22 electrons, and the two across it 1.91 each on average; Cl6's p orbital along the axis of Vzz holds 1.21 electrons, and the two across it 1.91 each on average. These counts move charge from anions to cations, so they compare only between sites with like neighbours, and to about 0.03 electron. In our tests such counts followed large changes of a gradient, but not always those of about 10%."]}, "run_times": {"this_property": ["r²SCAN+U+rVV10 single point with electric field gradients (72 atoms, 24 k-points, spin-polarised): 3.8 min on 16 vCPUs (Intel Xeon).", "r²SCAN+U+rVV10 single point (72 atoms, 24 k-points, spin-polarised): 5.5 min on 16 vCPUs (Intel Xeon).", "Together these used 2.5 vCPU-hours."]}}